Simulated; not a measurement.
{"material": "amorphous Sc₀.₈Zr₀.₂O₁.₆ on 4H-SiC", "family": "amorphous insulators on GaN and silicon carbide", "design": {"channel": "4H-SiC", "host": "Sc", "guest": "Zr", "share": 0.2, "nitrogen": 0}, "what": "one cell of amorphous Sc₀.₈Zr₀.₂O₁.₆", "formula": "Sc32Zr8O64", "method": "Quenched from the melt with the learned potential PET-MAD, which also gave the vibrations, and relaxed with its cell in r²SCAN (our DFT code). The gap with vibrations is from one snapshot, so its difference from the gap at rest is noisy. A gap is at Γ. It passes over one filled level for every 20 anions, and up to as many empty ones that are spread over fewer than ten atoms. The number of empty levels that are passed over is 0 in r²SCAN, 1 in HSE06, and in dielectric-dependent PBE0 1 at rest and 0 in the snapshot. So those four gaps may not all end on the same level. With no empty level passed over in each, and the same filled ones, the gaps would be 4.36, 5.53, 6.11 and 5.80 eV. Our DFT code is version 0.2.0, and VASP is version 6.6.1, in our patched build r10. PET-MAD gives forces in two ways, as the gradient of its energy and by a quicker direct prediction, which needn't agree with it. This cell was quenched with the gradient, and the glasses in the method's own check against measurements with the direct forces. The optical permittivity is from r²SCAN in VASP.", "check_against_measurements": {"summary": "Barriers for holes were compared with 18 photoemission values from three groups, mostly of simple oxides on GaN. A change of insulator within one group's values was 0.63 eV off, against 1.03 eV for predicting no change, but among the metal oxides alone it was hardly better than predicting no change. Barriers for electrons failed the same check (1.6 eV off, no better than no change), and oxynitrides, the interface's own dipole and the other properties are unchecked.", "properties": {"barrier for holes": {"bar": "missed, with an error in a change of 0.63 eV, where 0.5 was allowed and predicting no change gives 1.03", "least_change_taken_as_resolved": "0.65 eV"}}, "failed": {"barrier for electrons": "an error in a change of 1.63 eV, against a bar of 0.50 and 1.60 for predicting no change"}}, "known_limit": "Against 12 measured cases on GaN and SiC, ten of this method's conduction edges were within about 0.8 eV, as often high as low. MgO's was about 3 eV too low, and that of an oxide of Al and Ti 1.5 eV too high. So a change in the barrier for electrons between insulators was no better than predicting none.", "caveats": ["By our own rule, a cell is partly crystallised if its cations' strongest Bragg peak is over half a perfect crystal's. Glassy ones have 0.15 to 0.4 of it, and some lie between.", "The hybrid's gaps of these glasses can miss those of real films by about 2 eV either way. Silica's is 9.9 eV against a measured 8.9 (Afanas'ev and Stesmans, 2000), and MgO's barriers on GaN are 2.3 eV for holes and 0.1 for electrons, against a measured 1.2 and 2.8 (Supardan and colleagues, 2019)."], "quench_ps": 14.4, "partly_crystallised": false, "density_g_cm3": 4.121, "optical_permittivity_zz": 4.335, "gap_ev": {"r2scan": 4.359, "hse06": 5.615, "dielectric_dependent_pbe0": 6.19, "dielectric_dependent_pbe0_with_vibrations": 5.798}, "cations": {"Sc": {"anions_around": 5.906, "median_bond_angstrom": 2.099}, "Zr": {"anions_around": 6.75, "median_bond_angstrom": 2.151}}, "largest_force_left_ev_angstrom": 0.039, "structure_from_learned_potential": {"lattice_angstrom": [[10.908, 0.0, 0.0], [0.0, 10.908, 0.0], [0.0, 0.0, 10.908]], "sites_fractional": [["Sc", 0.2142, 0.1745, 0.3632], ["Sc", 0.2795, 0.158, 0.8975], ["O", 0.2679, 0.5498, 0.7743], ["Zr", 0.5393, 0.0119, 0.0112], ["O", 0.2772, 0.7562, 0.2061], ["O", 0.0032, 0.3766, 0.972], ["O", 0.7685, 0.443, 0.1747], ["Sc", 0.5965, 0.7999, 0.722], ["O", 0.2962, 0.7259, 0.9608], ["Zr", 0.5904, 0.8306, 0.2413], ["Sc", 0.6229, 0.5522, 0.1408], ["O", 0.5919, 0.3816, 0.4816], ["Zr", 0.7855, 0.0724, 0.2639], ["Sc", 0.3738, 0.5726, 0.9259], ["Sc", 0.0039, 0.0206, 0.0195], ["Sc", 0.7861, 0.8949, 0.5164], ["O", 0.6392, 0.9479, 0.868], ["O", 0.8932, 0.0337, 0.4249], ["O", 0.2085, 0.0402, 0.7724], ["O", 0.7932, 0.5356, 0.4027], ["O", 0.3519, 0.2695, 0.0502], ["Sc", 0.1621, 0.3111, 0.6362], ["Sc", 0.4191, 0.4059, 0.4059], ["O", 0.7298, 0.5184, 0.6521], ["Sc", 0.5034, 0.0589, 0.381], ["O", 0.8132, 0.3225, 0.5271], ["O", 0.031, 0.7794, 0.217], ["Sc", 0.2593, 0.8702, 0.8521], ["Zr", 0.7253, 0.3569, 0.3383], ["O", 0.5431, 0.4083, 0.2471], ["O", 0.4248, 0.0691, 0.5446], ["O", 0.1939, 0.0181, 0.278], ["O", 0.0107, 0.6352, 0.9402], ["O", 0.7463, 0.7329, 0.8123], ["Sc", 0.1127, 0.4883, 0.8521], ["O", 0.0065, 0.4027, 0.7159], ["Sc", 0.6719, 0.3427, 0.641], ["Sc", 0.1703, 0.3212, 0.0716], ["O", 0.4661, 0.1486, 0.8549], ["O", 0.7535, 0.7388, 0.2077], ["O", 0.0494, 0.3655, 0.4807], ["O", 0.1381, 0.9168, 0.5052], ["Sc", 0.5189, 0.061, 0.7011], ["Sc", 0.0336, 0.9272, 0.3283], ["O", 0.6023, 0.1895, 0.0499], ["O", 0.7539, 0.3835, 0.8699], ["O", 0.7022, 0.9694, 0.1234], ["Sc", 0.7399, 0.8039, 0.0054], ["O", 0.136, 0.1474, 0.0163], ["O", 0.9047, 0.9077, 0.6739], ["O", 0.534, 0.6577, 0.2765], ["O", 0.9296, 0.7985, 0.4372], ["O", 0.6733, 0.9778, 0.6413], ["Sc", 0.4012, 0.5125, 0.6602], ["O", 0.5553, 0.807, 0.0573], ["Sc", 0.6443, 0.5895, 0.4985], ["Sc", 0.2858, 0.93, 0.1456], ["O", 0.6737, 0.1883, 0.7532], ["O", 0.288, 0.5115, 0.3237], ["O", 0.4369, 0.8665, 0.3928], ["Sc", 0.913, 0.2855, 0.8346], ["O", 0.4652, 0.007, 0.1958], ["O", 0.8656, 0.2403, 0.3077], ["Sc", 0.9198, 0.4895, 0.5623], ["O", 0.1369, 0.8797, 0.0176], ["O", 0.877, 0.131, 0.9242], ["O", 0.265, 0.7186, 0.5202], ["O", 0.5098, 0.6396, 0.7782], ["O", 0.1196, 0.8184, 0.7334], ["Sc", 0.9443, 0.7577, 0.8033], ["Sc", 0.9428, 0.2068, 0.486], ["Sc", 0.3337, 0.8958, 0.5437], ["Zr", 0.1415, 0.6921, 0.0849], ["O", 0.3135, 0.3769, 0.5599], ["O", 0.5385, 0.4774, 0.9836], ["O", 0.3891, 0.2203, 0.3406], ["O", 0.1453, 0.2972, 0.2499], ["O", 0.4596, 0.5755, 0.4974], ["O", 0.7476, 0.6109, 0.0047], ["O", 0.6315, 0.1846, 0.3057], ["O", 0.8873, 0.8968, 0.9218], ["O", 0.9343, 0.1469, 0.6872], ["Sc", 0.3615, 0.6797, 0.3597], ["Sc", 0.1144, 0.4624, 0.3321], ["Sc", 0.907, 0.6683, 0.3024], ["Zr", 0.8033, 0.026, 0.7863], ["O", 0.6718, 0.9538, 0.3681], ["O", 0.5196, 0.3931, 0.7475], ["O", 0.0362, 0.5942, 0.437], ["O", 0.9712, 0.6385, 0.6656], ["O", 0.6649, 0.7571, 0.5531], ["O", 0.1301, 0.1546, 0.5325], ["Sc", 0.481, 0.2507, 0.1785], ["Sc", 0.894, 0.5017, 0.0515], ["O", 0.4226, 0.8877, 0.7128], ["O", 0.9459, 0.0176, 0.1888], ["Sc", 0.0738, 0.0109, 0.6559], ["Zr", 0.0831, 0.737, 0.5523], ["Sc", 0.6725, 0.5598, 0.8354], ["Zr", 0.5804, 0.2985, 0.8995], ["O", 0.204, 0.3085, 0.8191], ["O", 0.2181, 0.5077, 0.0203], ["O", 0.3562, 0.9824, 0.9783], ["O", 0.0167, 0.5466, 0.1868]]}, "structure_after_r2scan": {"lattice_angstrom": [[10.715, -0.136, -0.245], [-0.136, 11.169, 0.083], [-0.245, 0.083, 10.756]], "sites_fractional": [["Sc", 0.2172, 0.1776, 0.368], ["Sc", 0.2804, 0.1533, 0.8999], ["O", 0.254, 0.535, 0.7611], ["Zr", 0.5467, 0.0157, 0.0087], ["O", 0.294, 0.7642, 0.1984], ["O", 0.0015, 0.3766, 0.971], ["O", 0.7678, 0.4423, 0.1763], ["Sc", 0.5893, 0.7985, 0.7168], ["O", 0.2874, 0.7187, 0.9505], ["Zr", 0.59, 0.8297, 0.2392], ["Sc", 0.6219, 0.5512, 0.1431], ["O", 0.5881, 0.3859, 0.4764], ["Zr", 0.7915, 0.0759, 0.262], ["Sc", 0.3644, 0.5697, 0.9187], ["Sc", 0.0113, 0.0182, 0.022], ["Sc", 0.7858, 0.8939, 0.5153], ["O", 0.6337, 0.9511, 0.859], ["O", 0.9004, 0.0328, 0.4284], ["O", 0.1956, 0.0358, 0.783], ["O", 0.7942, 0.5353, 0.4015], ["O", 0.3706, 0.2787, 0.0346], ["Sc", 0.1617, 0.3143, 0.6416], ["Sc", 0.4145, 0.4074, 0.3937], ["O", 0.7295, 0.5186, 0.6527], ["Sc", 0.5095, 0.0544, 0.3819], ["O", 0.8078, 0.3219, 0.5286], ["O", 0.0443, 0.7791, 0.2273], ["Sc", 0.2609, 0.8705, 0.8528], ["Zr", 0.7248, 0.3551, 0.3407], ["O", 0.5419, 0.4039, 0.2408], ["O", 0.421, 0.067, 0.5406], ["O", 0.2041, 0.0169, 0.2939], ["O", 0.0038, 0.6367, 0.9428], ["O", 0.74, 0.7336, 0.8135], ["Sc", 0.0923, 0.5019, 0.8444], ["O", 0.9966, 0.3934, 0.7173], ["Sc", 0.6662, 0.3465, 0.6412], ["Sc", 0.1774, 0.3231, 0.0612], ["O", 0.467, 0.1484, 0.8518], ["O", 0.7565, 0.7442, 0.2073], ["O", 0.0438, 0.3665, 0.4832], ["O", 0.1398, 0.913, 0.5113], ["Sc", 0.5211, 0.0591, 0.7024], ["Sc", 0.0376, 0.9259, 0.3347], ["O", 0.6128, 0.1902, 0.0524], ["O", 0.7495, 0.3898, 0.8829], ["O", 0.7065, 0.9702, 0.1201], ["Sc", 0.7405, 0.8023, 0.009], ["O", 0.1546, 0.1393, 0.0355], ["O", 0.9004, 0.9067, 0.6775], ["O", 0.5439, 0.6565, 0.2851], ["O", 0.9297, 0.7944, 0.4433], ["O", 0.6704, 0.9818, 0.6312], ["Sc", 0.3952, 0.5119, 0.6526], ["O", 0.5544, 0.8107, 0.054], ["Sc", 0.6445, 0.5923, 0.4905], ["Sc", 0.2852, 0.939, 0.1491], ["O", 0.6804, 0.1943, 0.7574], ["O", 0.2841, 0.5226, 0.3134], ["O", 0.4431, 0.8663, 0.3902], ["Sc", 0.8998, 0.283, 0.8364], ["O", 0.4686, 0.016, 0.1941], ["O", 0.8687, 0.2418, 0.3094], ["Sc", 0.919, 0.4879, 0.5631], ["O", 0.1396, 0.8766, 0.0207], ["O", 0.8868, 0.1276, 0.9262], ["O", 0.2698, 0.7204, 0.5202], ["O", 0.5008, 0.6388, 0.7698], ["O", 0.1155, 0.8156, 0.7361], ["Sc", 0.9403, 0.759, 0.805], ["Sc", 0.9395, 0.2076, 0.4927], ["Sc", 0.3327, 0.8977, 0.5353], ["Zr", 0.1463, 0.6921, 0.0881], ["O", 0.3078, 0.3753, 0.547], ["O", 0.5333, 0.484, 0.9794], ["O", 0.3933, 0.2197, 0.3398], ["O", 0.1571, 0.3049, 0.2477], ["O", 0.4584, 0.5716, 0.4928], ["O", 0.7448, 0.6127, 0.0089], ["O", 0.6356, 0.1825, 0.3122], ["O", 0.8869, 0.896, 0.9239], ["O", 0.9292, 0.1419, 0.6852], ["Sc", 0.365, 0.682, 0.3604], ["Sc", 0.1114, 0.4609, 0.3322], ["Sc", 0.9118, 0.6685, 0.3031], ["Zr", 0.8044, 0.0257, 0.7853], ["O", 0.6764, 0.9547, 0.3619], ["O", 0.5162, 0.3957, 0.7446], ["O", 0.0393, 0.5915, 0.4426], ["O", 0.982, 0.627, 0.6799], ["O", 0.6632, 0.7565, 0.5521], ["O", 0.1288, 0.1578, 0.5371], ["Sc", 0.4853, 0.2413, 0.1804], ["Sc", 0.888, 0.4963, 0.0489], ["O", 0.4169, 0.8899, 0.7123], ["O", 0.9517, 0.0184, 0.1917], ["Sc", 0.0688, 0.0102, 0.652], ["Zr", 0.0874, 0.732, 0.5591], ["Sc", 0.6651, 0.5596, 0.8346], ["Zr", 0.5688, 0.3039, 0.907], ["O", 0.1991, 0.2986, 0.8261], ["O", 0.215, 0.5072, 0.0158], ["O", 0.3599, 0.9812, 0.9785], ["O", 0.015, 0.5513, 0.1874]]}, "run_times": ["r²SCAN and HSE06 on the channel's crystal in our DFT code (8 atoms): 8 s on 16 vCPUs (Intel Xeon).", "melt and quench of the insulator on the channel with PET-MAD, 10 runs (284 atoms): 745 to 1,424 s each on 16 vCPUs (AMD EPYC, Intel Xeon).", "r²SCAN relaxation of the stack in our DFT code, 10 runs (380 atoms): 248 to 356 s each on 16 vCPUs (AMD EPYC, Intel Xeon).", "melt, quench and vibrations of the glass with PET-MAD, on its energy's gradient, 6 runs (104 atoms): 3,271 to 3,430 s each on 4 vCPUs (AMD EPYC).", "r²SCAN relaxation of the glass in our DFT code, 6 runs (104 atoms): 71 to 165 s each on 16 vCPUs (AMD EPYC, Intel Xeon).", "levels of the glass in our DFT code, once with HSE06 and twice with dielectric-dependent PBE0, 6 runs (104 atoms): 218 to 514 s each on 16 vCPUs (AMD EPYC, Intel Xeon)."]}